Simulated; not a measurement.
{"formula": "ScNiCu2", "space_group": "I4/mmm", "property": "plasma frequency and Fermi velocity", "method": {"name": "r²SCAN", "program": "The DFT code and BoltzTraP2 26.3.1", "known_error": "In our tests on 28 metals, its plasma frequencies missed the measured ones by 13% in the median and were mostly too high, most of all in the magnets Fe and FeSn, at 1.7 and 2.6 times the measured."}, "notes": ["BoltzTraP2 interpolated the bands from 330 irreducible k-points. The sums over the Fermi surface are at 300 K, without spin–orbit coupling. The plasma frequency is Drude's, unscreened. All electrons are taken to have one mean free path λ, which isn't calculated. Correlations that make electrons heavier are left out."], "values": {"plasma_frequency_eV": 4.72, "rms_fermi_velocity_1e5_m_per_s": 5.17, "resistivity_times_mean_free_path_1e-16_ohm_m2": 12.7, "lowest_plasma_frequency_eV": 3.98, "highest_plasma_frequency_eV": 5.04, "resistivity_times_mean_free_path_along_best_axis_1e-16_ohm_m2": 11.3, "resistivity_times_mean_free_path_along_worst_axis_1e-16_ohm_m2": 17.2}, "structure": {"cell": {"a": 3.628, "c": 8.035}, "sites": [["Sc", "2a", 0, 0, 0], ["Ni", "2b", 0, 0, 0.5], ["Cu", "4d", 0, 0.5, 0.25]], "relaxed_in": "r²SCAN", "starting_structure": "a calculated one from the Alexandria database"}, "ground_state": {"method": "r²SCAN", "program": "dft", "energy_above_hull_meV_per_atom": 58, "magnetic_order": "none"}, "notes_on_the_results": {"notes": ["The plasma frequency is 5.04 eV in the ab plane and 3.98 along c, with a root mean square of 4.72. On their own k-mesh, these sums have 0.42 states per eV and atom at the Fermi level.", "The resistivity times λ is 11.3 × 10⁻¹⁶ Ω m² in the ab plane and 17.2 along c, with a harmonic mean of 12.7."]}, "run_times": {"this_property": ["r²SCAN single point with band energies, 3 runs (4 atoms, 864 k-points): from 8 s (bands at 153 k-points) to 10 s (bands at 320 k-points) on 4 vCPUs (AMD EPYC), summing to 28 s.", "BoltzTraP2, band interpolation and Boltzmann transport, 2 runs (4 atoms, 3 bands): 7 s (153 irreducible k-points) and 7 s (330 irreducible k-points) on 4 vCPUs (AMD EPYC).", "Together these used 2.8 vCPU-minutes."]}}